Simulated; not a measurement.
{"formula": "Mn5GaSe8", "space_group": "F-43m", "property": "surface energy and work function", "of": {"face": "(1 0 0)", "terminations": ["half a plane of Ga, with Mn2Se2 at 1.28 Å beneath it as cut", "half a plane of Ga, with Mn2Se2 at 1.28 Å beneath it as cut"]}, "method": {"name": "r²SCAN on a slab", "program": "dft", "known_error": "In our r²SCAN tests on four faces of Fe and Ni, work functions were 0.25 to 1.0 eV too low, and Fe's mean surface energy matched measurement; other magnets' are untested."}, "notes": ["The slab was started in the crystal's magnetic order, and no other was tried at the face.", "The surface stress is rough: in our test on one face of a metal, it went from 0.8 to 1.9 N/m with the mesh and the thickness.", "The moments are sizes, for each element's outermost atoms, however deep those lie. Each is within a sphere whose radius is about 0.4 of its atom's shortest bond, so a change in that bond at the face changes the value by that alone.", "The cut leaves half of one plane on each side, and a face that ends in a whole plane can have very different values.", "The cut breaks 6.9 Mn–Se (2.57 Å) and 3.5 Ga–Se (2.46 Å) bonds per nm², for the two new faces together.", "The slab's two sides end in the same planes, but their atoms may lie differently, so its energy and stress are their means, and any pair of numbers has one for each.", "The slab is bare and stoichiometric. A learned potential (PET-OMat) chose its cut and starting positions, from which r²SCAN relaxed it, with its middle held. A reconstruction may have been missed, and no other thickness was tried.", "The remaining notes are on the crystal's structure and ground state.", "Without a U, r²SCAN can turn an insulating sulfide or selenide with moments into a metal, as r²SCAN did GaV₄S₈ in our tests, though most such metals had no gap in HSE06 either.", "r²SCAN can give a metal moments that are too large, or that the real one lacks, and can choose the wrong order.", "r²SCAN's large moments on Mn made several metals' volumes over 5% too large in our tests."], "caution": "Some of these results are doubtful; see the notes after them.", "structure": {"cell": {"a": 10.745}, "sites": [["Mn", "4a", 0, 0, 0], ["Mn", "16e", 0.6279, 0.6279, 0.6279], ["Ga", "4c", 0.25, 0.25, 0.25], ["Se", "16e", 0.3824, 0.3824, 0.3824], ["Se", "16e", 0.8667, 0.8667, 0.8667]], "relaxed_in": "r²SCAN", "starting_structure": "a calculated one from the Alexandria database", "slab": {"atoms": 56, "thickness_A": 10.7, "surface_cell": {"a": 7.6, "b": 15.2, "gamma": 90.0}}}, "values": {"mean_surface_energy_J_per_m2": 0.47, "work_function_eV": [5.47, 5.49], "mean_tensile_surface_stress_averaged_over_directions_N_per_m": 1.2, "outer_atoms_move_out_from_slab_middle_A": [{"Ga": -1.55}, {"Ga": -1.67}], "moment_within_spheres_of_topmost_atoms_μB": [{"Mn": 3.93}, {"Mn": {"least": 3.79, "greatest": 4.15}}], "their_moment_within_spheres_in_the_crystal_μB": [{"Mn": 4.02}, {"Mn": 4.02}]}, "ground_state": {"method": "r²SCAN", "program": "dft", "energy_above_hull_meV_per_atom": 32, "magnetic_order": "ferrimagnetic"}, "notes_on_the_results": {"notes": ["Relaxing forms new Ga–Se bonds of 2.57 Å in place of severed ones.", "It moves Ga atoms by up to 2.0 Å, so the values are of a face that has rearranged, and may no longer end as it was cut.", "Another cut of this face gives 0.48 J/m², as the mean of its two sides.", "The remaining notes are on the crystal's structure and ground state.", "The Mn ions lie on a symmetry axis and, by a rough count from the net moment, may have their d level partly filled, and no run started from a Jahn–Teller distortion that alternates from ion to ion. So r²SCAN could have missed a gap that needs such a distortion, or an order of the orbitals or charges."]}, "run_times": {"this_property": ["The learned potential PET-OMat, first guess at the structure, which DFT may not use (14 atoms): 11 s on 4 vCPUs (AMD EPYC).", "The learned potential PET-OMat, screening and relaxations of candidate slabs, 3 runs (at most 96 atoms): from 98 s (1 face) to 5.7 min (7 faces) on 16 vCPUs, summing to 9.8 min.", "r²SCAN relaxation in a fixed cell, 6 runs (spin-polarised, cell with vacuum): from 70 s (28 atoms, 25 k-points, 7 steps) to 20 min (56 atoms, 15 k-points, 20 steps) on 16 vCPUs, summing to 41 min.", "r²SCAN single point, 11 runs (spin-polarised): from 43 s (28 atoms, 64 k-points, cell with vacuum) to 8.5 min (56 atoms, 40 k-points, cell with vacuum) on 16 vCPUs (AMD EPYC), summing to 40 min.", "Together these used 24 vCPU-hours.", "These runs were for 6 cuts of its faces together."]}}